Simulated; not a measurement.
{"film": "amorphous InGaZnO₄ (cooled at 3 K/ps)", "defect": "one added O", "series": "Added O atoms in amorphous InGaZnO₄ (cooled at 3 K/ps), from site to site", "method": "Plane-wave PAW DFT in our DFT code, at the one k-point (¼, ¼, ¼) and at the film's own fixed lattice. r²SCAN found the structures, with the middle of a smooth cutoff at 330 eV in the searches and then at 540 eV. HSE06, DD-PBE0 and HISS are single points at those structures, at 510 eV. DD-PBE0 has 1/ε∞ = 0.275 of exact exchange, by the film's calculated ε∞, and HISS is a double range-separated hybrid. An even number of electrons was relaxed without spin, and then tested for a lower magnetic state in r²SCAN, but in the hybrids only at a peroxide's saddles with a narrow gap. \"HSE06, relaxed\" is no single point, but has each structure converged again in HSE06. At each charge DFT relaxed starting structures about the site. Where a first round of those gave a form of the wanted sort, with an even number of electrons, a learned potential proposed more. The lowest form of that sort was taken, which needn't be the lowest in the cell. Where hops were searched, it then settled, step by step, into any lower minimum that it reaches with its charge kept, either over less than 0.2 eV or, if that minimum is no hop away, by a way no higher than its lowest hop. The film wasn't annealed about it. At −2 the added O is an oxide ion like the rest, and is taken to be the one that is left over when all O are matched to the perfect film's sites by the least movement. At 0 two O are bonded, as a peroxide. The first starts lay within about 3.5 Å of the chosen O, and were followed wherever they relaxed to. The charge −1, which has one hole within 4.2 Å of the added O, was searched from their forms. A single hole counts as trapped if two atoms have at least 0.45 of its spin in r²SCAN, by Hirshfeld's moments. r²SCAN tends to spread a hole, and to distort the film too little about it. It may find none where a hybrid would, and the hybrids' single points may bind one too weakly. That, or a missed form, would make the correlation energy U too low. So a hole was also relaxed in HSE06 directly, with the metals pushed back from one O near the defect, and the spin set there. It began from r²SCAN's lowest minimum, or from the form with no hole, and r²SCAN's starts may include its result. In \"HSE06, relaxed\", levels and comparisons between sites take the lower of the two forms, unless that hole went over 4.2 Å away. Where it's over 0.1 eV the lower, those comparisons leave out the other methods' values that involve this charge, as a film's means always do. They leave out those values in every method where HSE06's hole didn't stay at the defect, and r²SCAN's lies over 0.2 eV above one that spread or went elsewhere. A formation energy has the Fermi level at the same method's conduction edge, counts O from ½O₂ at rest, and has Kumagai and Oba's correction for a charge's images. A level (q/q′) is the Fermi level at which those charges' lowest forms tie. Unless they say otherwise, levels are counted from the same method's conduction edge in the perfect cell, with its atoms at rest, so a positive one is in the band. The valence edge is that cell's highest filled level, and a level under it means that the holes would rather be in the band. Two charges' forms may lie at different places, and what is calculated from both then includes the energy of that move. The edges are from a 2×2×2 mesh through Γ. Electrons that spread over more than a quarter of the atoms are the band's, and give no value. Atoms' charges and spins, lengths and harmonic wavenumbers are r²SCAN's, the last with all but the defect's own atoms held. A free energy adds the ideal gases, those atoms' modes and an O₂'s spin states, less the chosen O's three modes for each O of the film that those atoms include or replace, and no other change in the film's vibrations or edges. To see whether the glass itself had relaxed, each of r²SCAN's forms was undone and relaxed, which can miss a gain. A form one hop away wasn't, and may include one. It's the end of a hop that was recorded, and others may end lower. In, Ga and Zn count as bonded to O, F or N within 2.65, 2.35 and 2.5 Å, and to Cl within 0.35 more. Two anions are bonded within 2.1 Å, or 2.3 with Cl. A metal's count of O leaves out an added O₂. Its bond to O is broken or made if it passes that length by 0.15 Å on both sides. Coordinates are in Å from the middle of the defect's anions, or from the O that has most of a lone hole, as are a form's distances to the chosen site and to other forms. The film's change leaves out any atom that is added or taken out, with its bonds.", "film's_making": "The film is modelled by 8 cubic, periodic and stoichiometric cells of 168 atoms, with no surface and no hydrogen of their own. A learned potential cooled each from a melt, at 3 K/ps from 1,900 to 700 K, at no pressure. r²SCAN relaxed the cells to zero pressure, though a cube keeps a shear stress of about 1 GPa, and aged them: it put a vacancy (neutral, and +2) or a proton at each O, or a hydride beside each metal atom, relaxed, undid that and relaxed again, and kept any form that was over 0.04 eV lower with no O–O or metal–metal bond. A wider search can still find lower ones. A sputtered or ALD film isn't made so, and its structure may differ.", "known_errors": "At 30 sites of ten such defects in three compositions, r²SCAN's search was repeated with up to twice the starts and other random shakes. Of their 55 forms, 51 kept their energy within 0.05 eV. The other four differed by 0.3 to 0.5 eV (20 to 35% of r²SCAN's mean gap), two each way, so a search can miss a lower form. In cells four times as large, relaxed again in r²SCAN at the lower cutoff and with no new search, 55 formation energies moved by 0.13 eV, and 39 levels by 0.12 (root mean squares; both about 9% of that gap). Those of charged added O, of two holes and of two trapped electrons moved by up to 0.5. At the same structures, 16 r²SCAN levels differed in VASP by 0.04 eV, and 47 formation energies by 0.08 (root mean squares; 3 and 6% of that gap). From each method's conduction edge, 27 two-electron levels of added O, and of N, F or Cl in an O's place, lay on average 0.60 eV higher in r²SCAN than in the RPA with G₀W₀'s edge, and 0.42 higher in HSE06 (20 and 14% of G₀W₀'s gap). DD-PBE0's and HISS's differed from the RPA's by 2 and 4% of it (root mean squares).", "lab_check": "No energy or level of this defect in an amorphous film was compared with a measurement, so those and their trends with composition are unchecked. We found no sound measured energy of a peroxide of In, Ga or Zn. In crystals, the enthalpies of making Li₂O₂, SrO₂ and BaO₂ from their metals' oxides and O₂ were compared with measured ones, at 298 K and with r²SCAN's harmonic modes. HSE06's were too high by 0.29 eV for each added O (a root mean square; 49% of their size), which misses our bar of 0.2 eV, DD-PBE0's by 49%, HISS's by 41% and r²SCAN's by 27%. HSE06's changes between metals were off by 17% of the measured changes, within our bar of 50%. HSE06's gap of amorphous InGaZnO₄ is 21% under measured ones, and DD-PBE0's and HISS's are 8 to 9% over.", "cell": {"atoms": "In24 Ga24 Zn24 O96", "side_Å": 12.9, "film's_density_g/cm³": 5.88}, "site": "cell 6, site 88, an O that was chosen at random, apart from its cell's others", "cell's_gap_eV": {"r²SCAN": 1.44, "HSE06": 2.57, "DD-PBE0": 3.51, "HISS": 3.5, "HSE06, relaxed": 2.64}, "calculated_static_permittivity_in_the_correction": 12.8, "charges": [{"charge": "0", "starting_structures": "42", "it_is": "a peroxide ion", "bonds": ["O–O at 1.492 Å"], "its_anions": [{"atom": "O", "its_metals_(and_how_many_O_each_has)": "Ga at 2.06 Å (5 O), In at 2.37 Å (6 O), In at 2.44 Å (7 O)", "Bader_charge_e": -0.71}, {"atom": "O", "its_metals_(and_how_many_O_each_has)": "Ga at 1.86 Å (4 O), In at 2.44 Å (7 O)", "Bader_charge_e": -0.75}], "from_the_chosen_site_Å": 3.12, "film's_change": {"furthest_move": "O by 0.88 Å", "move_over_0.5_Å": "2 O and 1 In", "bonds_broken": "2 In–O", "bonds_made": "1 In–O, 1 Ga–O and 1 Zn–O"}, "atoms_within_3.5_Å_xyz": "O 0.19 -0.56 -0.45; O -0.19 0.56 0.45; Ga 1.30 0.52 -1.80; Ga -1.96 0.55 1.06; In 1.91 -0.38 1.27; O 2.26 1.18 -0.28; In -1.45 -2.19 -0.99; O -2.79 -0.84 0.21; O 0.08 1.73 -2.40; O 0.68 -1.02 2.79; O 1.77 -1.18 -2.42; Ga 1.70 2.63 0.78; O -0.99 -3.00 0.99; O -2.65 2.00 0.12; O 1.76 1.69 2.39; O -2.30 -0.59 -2.49", "its_own_atoms'_wavenumbers_cm⁻¹": [882, 551, 420, 261, 247, 171], "formation_energy_eV": {"r²SCAN": 0.64, "HSE06": 0.8, "DD-PBE0": 0.78, "HISS": 0.67, "HSE06, relaxed": 0.78}, "to_add_for_a_free_energy_eV": {"against": "0.2 bar of O₂"}}, {"charge": "−1", "starting_structures": "9, of which 7 spread the hole over many atoms", "its_anions": [{"atom": "O", "its_metals_(and_how_many_O_each_has)": "Ga at 1.91 Å (5 O), Zn at 2.00 Å (4 O), Zn at 2.04 Å (5 O)", "Bader_charge_e": -0.95, "spin": 0.58}], "atoms_with_at_least_0.1_of_the_hole's_spin": [{"atom": "O", "its_metals_(and_how_many_O_each_has)": "Ga at 1.91 Å (5 O), Zn at 2.00 Å (4 O), Zn at 2.04 Å (5 O)", "Bader_charge_e": -0.95, "spin": 0.58, "is_the_defect's_own_atom": true}, {"atom": "O", "its_metals_(and_how_many_O_each_has)": "Ga at 1.94 Å (5 O), In at 2.10 Å (5 O), In at 2.16 Å (6 O)", "Bader_charge_e": -1.12, "spin": 0.35, "from_the_first_Å": 2.22, "is_the_defect's_own_atom": false}], "from_the_chosen_site_Å": 4.28, "film's_change": {"furthest_move": "O by 0.80 Å", "move_over_0.5_Å": "3 O", "bonds_broken": "1 Ga–O and 3 Zn–O", "bonds_made": "1 Zn–O"}, "atoms_within_3.5_Å_xyz": "O 0.00 0.00 0.00; Ga -1.18 0.14 -1.49; Zn 1.01 -1.40 1.01; Zn -0.76 0.86 1.68; O -1.91 -1.13 -0.21; O -0.09 1.58 -2.21; O 0.46 -0.40 2.71; O -1.68 2.25 0.67; O -0.70 -1.34 -2.58; O 2.84 -0.56 1.19; Zn -0.55 2.96 -0.94; O 0.44 -3.21 0.47; O 2.23 -1.98 -1.47; In -1.24 -3.01 -1.04", "formation_energy_eV": {"r²SCAN": 0.26, "HSE06": 0.39, "DD-PBE0": -0.05, "HISS": -0.16, "HSE06, relaxed": 0.35}, "of_which_the_images'_correction_in_r²SCAN_eV": 0.12, "the_hole_as_it_relaxed_in_HSE06_directly,_with_that_method's_lengths_and_spins": {"its_anions": [{"atom": "O", "its_metals_(and_how_many_O_each_has)": "Ga at 1.92 Å (5 O), Zn at 2.02 Å (4 O), Zn at 2.04 Å (5 O)", "spin": 0.63}], "atoms_with_at_least_0.1_of_the_hole's_spin": [{"atom": "O", "its_metals_(and_how_many_O_each_has)": "Ga at 1.92 Å (5 O), Zn at 2.02 Å (4 O), Zn at 2.04 Å (5 O)", "spin": 0.63, "is_the_defect's_own_atom": true}, {"atom": "O", "its_metals_(and_how_many_O_each_has)": "Ga at 1.93 Å (5 O), In at 2.10 Å (5 O), In at 2.15 Å (6 O)", "spin": 0.33, "from_the_first_Å": 2.19, "is_the_defect's_own_atom": false}], "from_the_chosen_site_Å": 4.27, "from_the_other_charges'_forms_Å": {"0": 4.5, "−2": 3.0}, "film's_change": {"furthest_move": "O by 0.78 Å", "move_over_0.5_Å": "2 O", "bonds_broken": "1 Ga–O and 3 Zn–O", "bonds_made": "1 Zn–O"}, "formation_energy_eV": {"HSE06, relaxed": 0.35}}}, {"charge": "−2", "starting_structures": "48", "it_is": "an oxide ion", "its_anions": [{"atom": "O", "its_metals_(and_how_many_O_each_has)": "Ga at 2.00 Å (5 O), Ga at 2.01 Å (5 O), In at 2.13 Å (5 O), In at 2.28 Å (6 O)", "Bader_charge_e": -1.32}], "from_the_chosen_site_Å": 2.6, "film's_change": {"furthest_move": "O by 1.37 Å", "move_over_0.5_Å": "5 O, 2 Zn and 1 In", "bonds_broken": "3 In–O, 1 Ga–O and 2 Zn–O", "bonds_made": "1 In–O and 5 Zn–O"}, "atoms_within_3.5_Å_xyz": "O 0.00 0.00 0.00; Ga 1.24 1.35 -0.79; Ga -1.73 -0.76 -0.67; In -0.44 -0.51 2.02; In 1.36 -1.77 -0.46; O -0.39 -1.72 -1.94; O 1.85 -0.07 -1.91; O -2.32 -0.80 1.11; O 0.33 -2.41 1.22; O -0.12 2.43 -1.36; O 2.40 1.35 0.60; O -2.67 0.67 -1.49; O 0.24 1.03 3.22; Ga 0.77 -0.81 -3.27", "its_own_atoms'_wavenumbers_cm⁻¹": [568, 439, 372], "formation_energy_eV": {"r²SCAN": -0.8, "HSE06": -0.98, "DD-PBE0": -1.81, "HISS": -1.91, "HSE06, relaxed": -1.05}, "of_which_the_images'_correction_in_r²SCAN_eV": 0.43, "to_add_for_a_free_energy_eV": {"against": "0.2 bar of O₂"}}], "between_the_charges'_forms_in_r²SCAN_Å": {"0 and −1": 4.5, "0 and −2": 2.1, "−1 and −2": 3.0}, "levels_from_the_conduction_edge_eV": {"(0/−2)": {"r²SCAN": -0.72, "HSE06": -0.89, "DD-PBE0": -1.29, "HISS": -1.29, "HSE06, relaxed": -0.92}, "(0/−1)": {"r²SCAN": -0.38, "HSE06": -0.42, "DD-PBE0": -0.82, "HISS": -0.83, "HSE06, relaxed": -0.44}, "(−1/−2)": {"r²SCAN": -1.06, "HSE06": -1.37, "DD-PBE0": -1.76, "HISS": -1.75, "HSE06, relaxed": -1.4}}, "those_levels_over_the_valence_edge_eV": {"(0/−2)": {"r²SCAN": 0.72, "HSE06": 1.68, "DD-PBE0": 2.22, "HISS": 2.21, "HSE06, relaxed": 1.72}, "(0/−1)": {"r²SCAN": 1.06, "HSE06": 2.16, "DD-PBE0": 2.69, "HISS": 2.67, "HSE06, relaxed": 2.2}, "(−1/−2)": {"r²SCAN": 0.38, "HSE06": 1.2, "DD-PBE0": 1.75, "HISS": 1.75, "HSE06, relaxed": 1.24}}, "correlation_energy_U,_the_second_electron's_level_less_the_first's_eV": {"r²SCAN": -0.68, "HSE06": -0.95, "DD-PBE0": -0.94, "HISS": -0.92, "HSE06, relaxed": -0.96}, "stablest_of_these_charges_at_the_conduction_edge,_before_any_hop": {"r²SCAN": "−2", "HSE06": "−2", "DD-PBE0": "−2", "HISS": "−2", "HSE06, relaxed": "−2"}, "those_methods_agree_on_it": true, "repeats": [{"method": "Exact exchange with RPA correlation in our DFT code, on r²SCAN's orbitals, with a screening cutoff of 200 eV and at the same k-point and structures. The program warns of so coarse a mesh, but in one InGaZnO₄ cell a 2×2×2 one moved a level and two barriers of vacancies or H by under 0.01 eV (about 1% of a barrier). The gap and the edge are G₀W₀'s, on r²SCAN, with a 2×2×2 mesh and a screening cutoff of 100 eV, and the images' correction is r²SCAN's.", "cell's_gap_eV": 3.06, "level_(0/−2)_from_the_conduction_edge_eV": -1.32}], "notes": ["At charge 0, the film doesn't go back once the defect is undone, but in r²SCAN stays 0.05 eV over where it began."], "note_on_the_runs": "A run of rough relaxations has up to four, with the time of all and the steps of the longest.", "run_times": ["rough r²SCAN relaxations of a search, in our DFT code, 39 runs (168 to 169 atoms): 102 to 1,798 s each on 4 vCPUs (AMD EPYC, Intel Xeon).", "relaxations with a learned potential, and not DFT, 2 runs (169 atoms): 7 to 8 s each on one shared H100.", "r²SCAN relaxation and single point, in our DFT code, 9 runs (168 to 169 atoms): 161 to 828 s each on 8 vCPUs (AMD EPYC, Intel Xeon).", "single points in HSE06, DD-PBE0, HISS, with the search for lower states, in our DFT code, 4 runs (169 atoms): 49 to 116 s each on one H100.", "HSE06 relaxation and single point, in our DFT code, 5 runs (169 atoms): 22 to 78 s each on one H100.", "r²SCAN force constants by finite differences, in our DFT code, 3 runs (168 to 169 atoms): 173 to 724 s each on 8 vCPUs (AMD EPYC, Intel Xeon).", "the molecule O₂ in each method, in our DFT code (2 atoms): 256 s on 8 vCPUs (AMD EPYC).", "single point with r²SCAN, then GW, in our DFT code (168 atoms): 36 s on one H200.", "single point with r²SCAN, then the RPA, in our DFT code, 2 runs (169 atoms): 103 to 105 s each on one H100.", "rough r²SCAN relaxations of a search, in our DFT code (168 atoms): 52 s on 8 vCPUs (AMD EPYC).", "single points in HSE06, DD-PBE0, HISS, with the search for lower states, in our DFT code (168 atoms): 43 s on one H200.", "HSE06 relaxation and single point, in our DFT code (168 atoms): 27 s on one H200.", "single points in r²SCAN, HSE06, DD-PBE0, HISS, with the search for lower states, in our DFT code (168 atoms): 142 s on one H200.", "single points in HSE06, with the search for lower states, in our DFT code (168 atoms): 34 s on one H200."]}